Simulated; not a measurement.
{"formula": "TaNb2Sn", "space_group": "P4_2/mmc", "property": "relaxed structure and formation energy", "method": {"name": "r²SCAN", "program": "dft", "known_error": "On alloys and other crystals with few anions or none in our tests, it missed measured formation enthalpies by 0.05 eV per atom and volumes by 1.5% on average. Its competing phases and elements may have used one too. Put on one zero, their energies agreed within 0.13 meV per atom in nine of ten, but about one magnetic run in fifty ended in another state."}, "notes": ["A learned potential took the relaxation's first steps, and DFT finished it. No distortion of lower symmetry was looked for, except any that an order of spins or orbitals brings, so the crystal may be unstable against one.", "The values with spin–orbit coupling rest on a further run, with no atom moved. All the others leave it out.", "The hull is built from a list of measured and predicted phases of these elements, in the same method. Most of those were relaxed by a learned potential and then loosely by DFT, which in a few left the potential's cell as it was.", "In our tests the cohesive energies of 22 transition metals missed by 0.4 eV per atom on average, and a compound carries its elements' errors in proportion.", "The states at the Fermi level are averaged over about 0.1 eV.", "The formation energy is relative to bcc Ta, bcc Nb and grey Sn.", "Our list of phases has no other structure of this formula, so none was compared.", "r²SCAN puts grey tin, the reference for Sn, about 0.1 eV per atom too far below white tin, the metal (against the real difference in Mehl et al., arXiv:2010.07168). So a metal's formation energy can be about 0.1 eV too high for each Sn atom, as our fit to measured intermetallics also finds, with a wide scatter. That changes its energy above the hull only where elemental Sn is a competing phase."], "structure": {"cell": {"a": 5.257, "c": 5.386}, "sites": [["Ta", "2e", 0, 0, 0.25], ["Nb", "4k", 0.2416, 0.5, 0.5], ["Sn", "2c", 0, 0.5, 0]], "relaxed_in": "r²SCAN", "before_relaxation": {"source": "a calculated one from the Open Quantum Materials Database", "space_group": "P4_2/mmc", "cell": {"a": 5.293, "c": 5.376}, "sites": [["Ta", "2e", 0, 0, 0.25], ["Nb", "4k", 0.2447, 0.5, 0.5], ["Sn", "2c", 0, 0.5, 0]]}}, "values": {"formation_energy_eV_per_atom": -0.183, "energy_above_hull_meV_per_atom": 0, "cohesive_energy_eV_per_atom": 6.2, "band_gap_eV": 0.0, "states_at_fermi_level_per_eV_per_atom": 1.07, "unenhanced_sommerfeld_coefficient_mJ_per_K2_per_mol_of_atoms": 2.53, "density_g_per_cm3": 10.83, "volume_Å3_per_atom": 18.61, "magnetic_order": "none", "formation_energy_with_spin_orbit_eV_per_atom": -0.186, "band_gap_with_spin_orbit_eV": 0.0, "states_at_fermi_level_with_spin_orbit_per_eV_per_atom": 1.06, "dimensions_of_bonding": 3, "is_polar": false, "nearest_neighbours_Å": {"Nb–Nb": 2.54, "Ta–Ta": 2.69, "Ta–Sn": 2.95}, "neighbours": {"Ta": "2 Ta at 2.69 Å, 4 Sn at 2.95 Å and 8 Nb at 3.22 Å", "Nb": "6 Nb (1 at 2.54, 1 at 2.72 and 4 at 3.31 Å), 4 Sn (2 at 2.96 and 2 at 2.98 Å) and 4 Ta at 3.22 Å", "Sn": "4 Ta at 2.95 Å and 8 Nb (4 at 2.96 and 4 at 2.98 Å) [icosahedron]"}, "lowest_mixture_of_other_formulas": [{"formula": "TaNb5Sn2", "space_group": "P-4m2", "share_of_atoms": 0.749, "formation_energy_eV_per_atom": -0.204, "structure_is_from": "OQMD"}, {"formula": "Ta13Sn3", "space_group": "Pmmm", "share_of_atoms": 0.193, "formation_energy_eV_per_atom": -0.091, "structure_is_from": "our own calculations"}, {"formula": "Nb6Sn5", "space_group": "Immm", "share_of_atoms": 0.059, "formation_energy_eV_per_atom": -0.183, "structure_is_from": "the Materials Project"}], "energy_above_that_mixture_meV_per_atom": -2}, "notes_on_the_results": {"notes": ["The relaxed crystal is itself among the listed phases, one from OQMD.", "No lower state came from starting with parallel or opposed spins."]}, "run_times": {"relaxation_and_ground_state": ["The learned potential PET-MAD, first guess at the structure, which DFT may not use (8 atoms): 18 s on 4 vCPUs (Intel Xeon).", "r²SCAN single point, 14 runs: from 7 s (8 atoms, 250 k-points, light settings) to 38 s (16 atoms, 5×5×5 k-mesh, spin-polarised, light settings) on 4 vCPUs (AMD EPYC), summing to 4.6 min.", "r²SCAN single point, 3 runs (spin-polarised, light settings): from 9 s to 14 s (both of those: 16 atoms, 128 k-points) on 16 vCPUs (AMD EPYC), summing to 37 s.", "r²SCAN relaxation (8 atoms, 250 k-points, 6 steps): 21 s on 4 vCPUs (AMD EPYC).", "r²SCAN single point with band energies (8 atoms, 288 k-points, bands at 157 k-points): 19 s on 4 vCPUs (AMD EPYC).", "r²SCAN single point with density of states (8 atoms, 128 k-points, 1,024-point k-mesh for the density of states): 13 s on 4 vCPUs (AMD EPYC).", "r²SCAN+SOC single point with density of states (8 atoms, 128 k-points, 1,024-point k-mesh for the density of states): 24 s on 16 vCPUs (AMD EPYC).", "Together these used 39 vCPU-minutes."]}}